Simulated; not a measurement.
{"material": "PdCu on Ge(111)", "family": "metallic compounds on silicon and germanium", "design": {"semiconductor": "Ge", "face": "(111)", "contact": "PdCu"}, "name": "PdCu on Ge(111)", "semiconductor": "Ge", "semiconductor_face": "(111)", "contact": "PdCu", "contact_structure": "relaxed from COD 9008813", "contact_space_group": "Pm-3m", "spin": "none, so any magnetic order is left out", "terminating_element": null, "segregated_element": null, "method": "Periodic cells of alternating semiconductor and contact, each with two interfaces and its own orientation of the contact, which takes the strain. The learned potential PET-MAD chose each cell's endings and arrangement. Our DFT code then relaxed all but the semiconductor's middle in r²SCAN (PAW, 480 eV). A barrier joins r²SCAN's Fermi level to the bulk's HSE06 band edges through the electrostatic potential in that middle, with spin–orbit coupling in the valence edge. It and the interface energy are means of the cell's two interfaces. The interface energy is against the bulk semiconductor and the strained contact, whose strain energy is the learned potential's, at the chemical potentials given, which are in the middle of any range that is left free, and against the pure element for any added atoms. That with no reservoir has each cell at the potentials that favour it least, of those that the two crystals allow. A relaxation has settled once its forces are under 0.12 eV/Å and the next step promises under 0.03 eV, or once they are under 0.35 eV/Å and two steps have gained under 0.03 eV.", "check_against_measurements": {"summary": "This method failed its comparison with measurements on such contacts. Against published barriers of 12 compound contacts on Si and Ge, half of them sputtered nitrides and most with one reading, it was 0.30 eV off (root mean square). The difference between two contacts was 0.36 eV off, which is worse than the 0.26 eV of predicting none, and had the right sign in only 7 of 18 pairs that differ by 0.2 eV or more. Three of the nitrides, including the worst miss, had an amorphous layer at the interface, which the calculation lacks, but it fails without them too. SiGe and interface energies are unchecked. So these values are this method's, and aren't known to be a real contact's.", "properties": {}}, "known_limit": "In the comparison with measurements, six of the seven contacts on Ge whose electron barriers were calculated under 0.35 eV measure 0.49 to 0.60 eV. So a low calculated electron barrier on Ge, or a high one for holes, is probably not a real contact's.", "notes": ["every interface is clean and at 0 K; the search lets the outer 3 to 4 Å of each crystal mix, which for a reactive metal can take up most or all of the contact, as that may be only 11 Å thick", "the search is short and can miss the lowest arrangement, and the barriers have no image lowering or band bending", "the k-mesh is shifted to leave out the zone's centre, so states at a band's very edge aren't sampled; a negative barrier means that the Fermi level lies in the band, and its size is rough", "VASP supplied the band edges' small steps from the k-mesh to the true extrema, and the spin–orbit shift"], "caution": "Some of these results are doubtful; see the notes after them.", "electron_barrier_eV": 0.63, "hole_barrier_eV": 0.02, "hse06_band_gap_eV": 0.65, "interface_energy_J_per_m2": -0.36, "interface_energy_with_no_reservoir_J_per_m2": -0.24, "values_are": "means over the cells", "cells_without_a_result": 0, "barrier_standard_error_eV": 0.07, "barrier_standard_error_is": "from the 0.14 eV by which such a contact's cells usually scatter", "chemical_potentials_against_the_elements_eV": {"Ge": 0.0, "Pd": -0.13, "Cu": -0.13}, "cells": [{"contact_face": "(100)", "contact_strains_percent": [-1.0, -4.8], "area_angstrom2": 83.7, "formula": "Cu39Ge96Pd52", "electron_barrier_eV": 0.7, "hole_barrier_eV": -0.04, "interface_energy_J_per_m2": -0.56, "rough_electron_barriers_at_the_semiconductors_upper_and_lower_faces_from_the_field_in_its_middle_eV": [0.84, 0.56], "depth_of_the_deepest_atom_whose_bonding_differs_from_the_bulks_angstrom": 4.1, "k_mesh": [4, 4, 1], "largest_force_eV_per_angstrom": 0.097, "relaxation_settled": true, "thickest_mixed_layer_angstrom": 4.9, "contact_atoms": 91, "contact_atoms_over_3.6_angstrom_from_the_semiconductors": 21, "structure_from_the_learned_potential": {"lattice_angstrom": [[-8.027, 0.0, 0.0], [2.007, -10.427, 0.0], [3.792, 2.216, 39.754]], "species": ["Pd", "Pd", "Pd", "Pd", "Pd", "Pd", "Pd", "Pd", "Pd", "Pd", "Ge", "Ge", "Ge", "Cu", "Ge", "Cu", "Cu", "Cu", "Cu", "Cu", "Cu", "Cu", "Pd", "Pd", "Ge", "Pd", "Pd", "Cu", "Ge", "Pd", "Ge", "Ge", "Ge", "Pd", "Ge", "Pd", "Pd", "Pd", "Ge", "Ge", "Pd", "Pd", "Ge", "Ge", "Ge", "Ge", "Ge", "Ge", "Ge", "Ge", "Ge", "Ge", "Ge", "Ge", "Ge", "Ge", "Ge", "Ge", "Ge", "Ge", "Ge", "Ge", "Ge", "Ge", "Ge", "Ge", "Ge", "Ge", "Ge", "Ge", "Ge", "Ge", "Ge", "Ge", "Ge", "Ge", "Ge", "Ge", "Ge", "Ge", "Ge", "Ge", "Ge", "Ge", "Ge", "Ge", "Ge", "Ge", "Ge", "Ge", "Ge", "Ge", "Ge", "Ge", "Ge", "Ge", "Ge", "Ge", "Ge", "Ge", "Ge", "Ge", "Ge", "Ge", "Ge", "Ge", "Ge", "Ge", "Ge", "Ge", "Ge", "Ge", "Ge", "Ge", "Pd", "Cu", "Pd", "Pd", "Pd", "Ge", "Pd", "Pd", "Ge", "Ge", "Ge", "Ge", "Cu", "Ge", "Ge", "Pd", "Cu", "Pd", "Cu", "Pd", "Pd", "Pd", "Cu", "Cu", "Cu", "Cu", "Ge", "Cu", "Cu", "Ge", "Ge", "Ge", "Ge", "Pd", "Pd", "Pd", "Pd", "Pd", "Pd", "Pd", "Pd", "Pd", "Pd", "Cu", "Cu", "Cu", "Cu", "Cu", "Cu", "Cu", "Cu", "Cu", "Cu", "Pd", "Pd", "Pd", "Pd", "Pd", "Pd", "Pd", "Pd", "Pd", "Pd", "Cu", "Cu", "Cu", "Cu", "Cu", "Cu", "Cu", "Cu", "Cu", "Cu"], "cartesian_positions_angstrom": [[-6.483, -2.834, -16.551], [-4.47, -0.842, -16.679], [-0.457, -9.171, -16.371], [-0.402, -4.958, -16.53], [-0.472, -0.766, -16.297], [-2.432, -2.837, -16.551], [-6.422, -7.075, -16.742], [-2.445, -7.132, -16.076], [-4.474, -9.189, -16.455], [-4.461, -5.068, -16.417], [-2.398, -4.808, -15.067], [-2.583, -0.868, -14.944], [-6.438, -0.87, -14.919], [-4.521, -2.93, -14.946], [-4.727, -7.138, -14.952], [-0.017, -7.001, -14.896], [-6.488, -4.714, -14.798], [-2.554, -9.572, -14.749], [-0.339, -2.932, -14.774], [1.541, -8.905, -14.725], [-2.519, -2.929, -13.416], [-4.595, -1.173, -13.247], [-6.104, -6.453, -12.94], [-0.614, -5.137, -13.296], [-1.882, -7.633, -13.553], [-3.258, -5.781, -12.591], [-0.467, -0.658, -13.306], [-2.815, 0.646, -12.983], [-5.056, -4.023, -12.844], [-4.348, -8.756, -12.86], [1.251, -8.705, -12.234], [0.148, -2.857, -12.33], [-3.174, -1.778, -11.251], [-5.73, -2.354, -11.109], [0.409, -5.372, -10.978], [-2.627, -10.034, -11.033], [-1.723, -3.84, -11.04], [-0.795, -7.502, -11.231], [-3.338, -7.543, -10.886], [-7.107, -0.244, -11.091], [-5.163, -5.104, -10.53], [-1.754, 0.202, -10.562], [-5.953, -3.392, -8.752], [-1.978, -3.466, -8.651], [-4.008, 0.01, -8.669], [-0.155, -6.973, -8.752], [-4.075, -6.908, -8.592], [-8.026, -0.034, -8.628], [-6.15, -5.756, -7.878], [-0.008, -9.254, -7.818], [0.032, -2.343, -7.803], [-4.029, -9.252, -7.788], [-2.054, -5.768, -7.768], [-3.974, -2.301, -7.779], [0.0, -2.317, -5.325], [0.0, -9.268, -5.325], [-4.013, -2.317, -5.325], [-4.013, -9.268, -5.325], [-6.02, -5.793, -5.325], [-2.007, -5.793, -5.325], [-6.02, -1.158, -4.506], [-6.02, -8.11, -4.506], [-2.007, -1.158, -4.506], [-2.007, -8.11, -4.506], [-4.013, -4.634, -4.506], [0.0, -4.634, -4.506], [-6.02, -1.158, -2.048], [-6.02, -8.11, -2.048], [-2.007, -1.158, -2.048], [-2.007, -8.11, -2.048], [-4.013, -4.634, -2.048], [0.0, -4.634, -2.048], [-4.013, 0.0, -1.229], [-4.013, -6.951, -1.229], [0.0, 0.0, -1.229], [0.0, -6.951, -1.229], [-2.007, -3.476, -1.229], [-6.02, -3.476, -1.229], [-4.013, 0.0, 1.229], [-4.013, -6.951, 1.229], [0.0, 0.0, 1.229], [0.0, -6.951, 1.229], [-2.007, -3.476, 1.229], [-6.02, -3.476, 1.229], [0.0, -9.268, 2.048], [-2.007, -5.793, 2.048], [-4.013, -9.268, 2.048], [-6.02, -5.793, 2.048], [0.0, -2.317, 2.048], [-4.013, -2.317, 2.048], [0.0, -9.268, 4.506], [-2.007, -5.793, 4.506], [-4.013, -9.268, 4.506], [-6.02, -5.793, 4.506], [0.0, -2.317, 4.506], [-4.013, -2.317, 4.506], [-6.02, -8.11, 5.325], [0.0, -4.634, 5.325], [-2.007, -8.11, 5.325], [-4.013, -4.634, 5.325], [-6.02, -1.158, 5.325], [-2.007, -1.158, 5.325], [-1.988, -8.062, 7.75], [-4.018, -4.648, 7.784], [-0.011, -4.659, 7.849], [-6.039, -1.167, 7.822], [-6.017, -8.125, 7.786], [-1.943, -1.16, 7.821], [-4.016, -6.97, 8.624], [-6.014, -3.504, 8.648], [-1.994, -10.381, 8.518], [-2.035, -3.481, 8.661], [0.025, -6.998, 8.696], [2.039, -10.387, 8.792], [-3.606, -9.954, 10.577], [-2.897, 0.049, 10.73], [-4.327, -7.138, 11.046], [-5.693, -3.72, 11.053], [-2.347, -2.92, 11.024], [0.131, -2.613, 11.547], [-0.355, -0.201, 11.238], [0.405, -7.947, 10.954], [1.472, -6.027, 11.97], [-2.004, -8.064, 11.518], [-4.52, -1.61, 11.384], [-3.518, -4.936, 11.809], [-0.888, -4.714, 12.385], [-4.87, -9.166, 12.599], [-1.851, 0.882, 13.013], [-4.863, -6.866, 13.738], [1.31, -4.076, 13.413], [-2.37, -10.179, 13.117], [-1.74, -1.597, 13.115], [-6.8, -1.275, 13.436], [-0.688, -7.046, 13.547], [-4.218, -2.849, 13.505], [-2.72, -5.057, 14.022], [-4.55, -9.198, 15.001], [-0.484, -4.77, 15.046], [-0.727, -0.471, 15.019], [-2.677, -7.202, 15.203], [-0.764, -9.16, 15.182], [-4.922, -4.776, 15.164], [-2.345, -2.708, 15.217], [1.27, -6.851, 15.322], [-4.637, -0.527, 15.412], [-6.802, -2.831, 15.441], [-4.577, -2.722, 16.599], [-2.654, -4.86, 16.627], [-0.722, -6.942, 16.756], [-4.66, -6.936, 16.738], [-6.735, -0.678, 16.74], [-2.608, -0.708, 16.903], [1.374, -8.972, 16.684], [-2.7, -9.004, 16.996], [1.301, -4.878, 16.985], [-0.672, -2.761, 17.01], [1.312, -7.046, 18.456], [-6.523, -2.686, 18.451], [-0.81, -4.93, 18.48], [-2.676, -6.796, 18.479], [-4.812, -9.029, 18.471], [-0.6, -0.543, 18.498], [-2.769, -2.861, 18.521], [-4.555, -4.782, 18.398], [-0.537, -8.984, 18.44], [-4.717, -0.795, 18.468], [-0.666, -6.937, 20.086], [-0.619, -2.78, 19.931], [-2.699, -4.853, 20.202], [-4.704, -6.893, 19.994], [1.33, -9.004, 20.203], [-2.669, -0.666, 19.978], [-4.68, -2.792, 20.192], [1.369, -4.853, 19.885], [-2.679, -9.014, 19.878], [-6.674, -0.678, 20.118], [1.363, -6.799, 21.681], [-6.735, -2.867, 21.66], [-0.474, -4.844, 21.61], [-2.726, -7.057, 21.634], [-4.556, -8.935, 21.597], [-0.691, -0.812, 21.615], [-2.57, -2.667, 21.602], [-4.861, -4.915, 21.72], [-0.82, -9.012, 21.597], [-4.645, -0.573, 21.61]]}, "structure_relaxed_in_r2scan": {"lattice_angstrom": [[-8.027, 0.0, 0.0], [2.007, -10.427, 0.0], [3.816, 2.227, 39.663]], "species": ["Pd", "Pd", "Pd", "Pd", "Pd", "Pd", "Pd", "Pd", "Pd", "Pd", "Ge", "Ge", "Ge", "Cu", "Ge", "Cu", "Cu", "Cu", "Cu", "Cu", "Cu", "Cu", "Pd", "Pd", "Ge", "Pd", "Pd", "Cu", "Ge", "Pd", "Ge", "Ge", "Ge", "Pd", "Ge", "Pd", "Pd", "Pd", "Ge", "Ge", "Pd", "Pd", "Ge", "Ge", "Ge", "Ge", "Ge", "Ge", "Ge", "Ge", "Ge", "Ge", "Ge", "Ge", "Ge", "Ge", "Ge", "Ge", "Ge", "Ge", "Ge", "Ge", "Ge", "Ge", "Ge", "Ge", "Ge", "Ge", "Ge", "Ge", "Ge", "Ge", "Ge", "Ge", "Ge", "Ge", "Ge", "Ge", "Ge", "Ge", "Ge", "Ge", "Ge", "Ge", "Ge", "Ge", "Ge", "Ge", "Ge", "Ge", "Ge", "Ge", "Ge", "Ge", "Ge", "Ge", "Ge", "Ge", "Ge", "Ge", "Ge", "Ge", "Ge", "Ge", "Ge", "Ge", "Ge", "Ge", "Ge", "Ge", "Ge", "Ge", "Ge", "Ge", "Pd", "Cu", "Pd", "Pd", "Pd", "Ge", "Pd", "Pd", "Ge", "Ge", "Ge", "Ge", "Cu", "Ge", "Ge", "Pd", "Cu", "Pd", "Cu", "Pd", "Pd", "Pd", "Cu", "Cu", "Cu", "Cu", "Ge", "Cu", "Cu", "Ge", "Ge", "Ge", "Ge", "Pd", "Pd", "Pd", "Pd", "Pd", "Pd", "Pd", "Pd", "Pd", "Pd", "Cu", "Cu", "Cu", "Cu", "Cu", "Cu", "Cu", "Cu", "Cu", "Cu", "Pd", "Pd", "Pd", "Pd", "Pd", "Pd", "Pd", "Pd", "Pd", "Pd", "Cu", "Cu", "Cu", "Cu", "Cu", "Cu", "Cu", "Cu", "Cu", "Cu"], "cartesian_positions_angstrom": [[-6.495, -2.87, -16.544], [-4.484, -0.863, -16.647], [-0.483, -9.19, -16.336], [-0.422, -4.981, -16.525], [-0.471, -0.794, -16.282], [-2.455, -2.858, -16.485], [-6.459, -7.076, -16.682], [-2.471, -7.156, -16.042], [-4.501, -9.202, -16.418], [-4.436, -5.08, -16.387], [-2.378, -4.834, -15.029], [-2.594, -0.871, -14.929], [-6.401, -0.902, -14.918], [-4.576, -2.974, -14.895], [-4.749, -7.136, -14.925], [-0.094, -7.021, -14.838], [-6.497, -4.801, -14.814], [-2.575, -9.578, -14.702], [-0.33, -2.988, -14.773], [1.514, -8.88, -14.704], [-2.504, -2.938, -13.416], [-4.538, -1.206, -13.238], [-6.112, -6.452, -12.875], [-0.624, -5.143, -13.221], [-1.979, -7.634, -13.479], [-3.294, -5.689, -12.553], [-0.464, -0.682, -13.394], [-2.784, 0.653, -13.005], [-5.159, -4.016, -12.8], [-4.355, -8.754, -12.833], [1.255, -8.733, -12.205], [0.202, -2.81, -12.328], [-3.122, -1.741, -11.242], [-5.667, -2.304, -11.06], [0.392, -5.321, -10.903], [-2.608, -10.008, -11.054], [-1.697, -3.764, -11.037], [-0.749, -7.451, -11.245], [-3.293, -7.521, -10.877], [-7.115, -0.229, -11.134], [-5.172, -5.085, -10.468], [-1.846, 0.292, -10.479], [-5.951, -3.393, -8.719], [-1.992, -3.462, -8.635], [-4.039, 0.031, -8.648], [-0.151, -6.969, -8.739], [-4.079, -6.906, -8.577], [-8.051, -0.032, -8.662], [-6.16, -5.756, -7.856], [-0.03, -9.241, -7.81], [0.018, -2.343, -7.81], [-4.064, -9.253, -7.794], [-2.058, -5.765, -7.767], [-3.974, -2.28, -7.78], [0.0, -2.317, -5.325], [0.0, -9.268, -5.325], [-4.013, -2.317, -5.325], [-4.013, -9.268, -5.325], [-6.02, -5.793, -5.325], [-2.007, -5.793, -5.325], [-6.02, -1.158, -4.506], [-6.02, -8.11, -4.506], [-2.007, -1.158, -4.506], [-2.007, -8.11, -4.506], [-4.013, -4.634, -4.506], [0.0, -4.634, -4.506], [-6.02, -1.158, -2.048], [-6.02, -8.11, -2.048], [-2.007, -1.158, -2.048], [-2.007, -8.11, -2.048], [-4.013, -4.634, -2.048], [0.0, -4.634, -2.048], [-4.013, 0.0, -1.229], [-4.013, -6.951, -1.229], [0.0, 0.0, -1.229], [0.0, -6.951, -1.229], [-2.007, -3.476, -1.229], [-6.02, -3.476, -1.229], [-4.013, 0.0, 1.229], [-4.013, -6.951, 1.229], [0.0, 0.0, 1.229], [0.0, -6.951, 1.229], [-2.007, -3.476, 1.229], [-6.02, -3.476, 1.229], [0.0, -9.268, 2.048], [-2.007, -5.793, 2.048], [-4.013, -9.268, 2.048], [-6.02, -5.793, 2.048], [0.0, -2.317, 2.048], [-4.013, -2.317, 2.048], [0.0, -9.268, 4.506], [-2.007, -5.793, 4.506], [-4.013, -9.268, 4.506], [-6.02, -5.793, 4.506], [0.0, -2.317, 4.506], [-4.013, -2.317, 4.506], [-6.02, -8.11, 5.325], [0.0, -4.634, 5.325], [-2.007, -8.11, 5.325], [-4.013, -4.634, 5.325], [-6.02, -1.158, 5.325], [-2.007, -1.158, 5.325], [-1.984, -8.093, 7.75], [-4.024, -4.653, 7.803], [-0.017, -4.671, 7.853], [-6.034, -1.207, 7.805], [-6.017, -8.177, 7.78], [-1.947, -1.22, 7.834], [-4.02, -6.997, 8.584], [-6.031, -3.507, 8.684], [-1.99, -10.423, 8.499], [-2.033, -3.527, 8.733], [0.035, -7.019, 8.661], [2.042, -10.438, 8.774], [-3.575, -10.03, 10.552], [-2.883, 0.273, 10.718], [-4.375, -7.296, 10.996], [-5.813, -3.439, 11.122], [-2.396, -3.214, 11.162], [-0.043, -2.535, 11.582], [-0.322, -0.068, 11.247], [0.341, -7.787, 10.977], [1.584, -5.935, 11.869], [-2.035, -7.979, 11.483], [-4.292, -1.564, 11.359], [-3.844, -5.06, 11.823], [-0.675, -4.846, 12.314], [-4.75, -9.212, 12.647], [-1.773, 1.045, 13.014], [-4.731, -6.874, 13.735], [1.365, -4.101, 13.444], [-2.332, -10.152, 13.142], [-2.016, -1.37, 12.95], [-6.753, -1.304, 13.352], [-0.829, -7.072, 13.625], [-4.235, -2.807, 13.554], [-2.634, -4.952, 13.868], [-4.564, -9.195, 15.029], [-0.453, -4.788, 15.018], [-0.726, -0.52, 14.941], [-2.697, -7.093, 15.262], [-0.751, -9.214, 15.176], [-4.879, -4.796, 15.14], [-2.322, -2.668, 15.142], [1.299, -6.874, 15.23], [-4.648, -0.523, 15.415], [-6.771, -2.818, 15.403], [-4.571, -2.724, 16.6], [-2.64, -4.837, 16.55], [-0.681, -6.956, 16.714], [-4.689, -6.939, 16.738], [-6.744, -0.689, 16.729], [-2.596, -0.724, 16.882], [1.365, -8.982, 16.644], [-2.682, -8.989, 16.952], [1.321, -4.888, 16.934], [-0.651, -2.78, 16.94], [1.31, -7.051, 18.43], [-6.523, -2.711, 18.425], [-0.802, -4.929, 18.425], [-2.667, -6.791, 18.416], [-4.801, -9.049, 18.414], [-0.607, -0.578, 18.464], [-2.737, -2.865, 18.474], [-4.539, -4.79, 18.364], [-0.541, -8.996, 18.405], [-4.703, -0.78, 18.432], [-0.673, -6.938, 20.034], [-0.614, -2.791, 19.895], [-2.684, -4.869, 20.151], [-4.689, -6.916, 19.948], [1.34, -9.015, 20.139], [-2.667, -0.677, 19.959], [-4.654, -2.788, 20.136], [1.371, -4.874, 19.844], [-2.676, -9.0, 19.844], [-6.664, -0.688, 20.062], [1.36, -6.821, 21.63], [-6.714, -2.887, 21.59], [-0.482, -4.853, 21.57], [-2.723, -7.048, 21.607], [-4.556, -8.959, 21.553], [-0.663, -0.811, 21.563], [-2.552, -2.7, 21.56], [-4.852, -4.925, 21.66], [-0.802, -9.012, 21.543], [-4.659, -0.57, 21.568]]}}, {"contact_face": "(210)", "contact_strains_percent": [4.3, 1.0], "area_angstrom2": 83.7, "formula": "Cu36Ge97Pd42", "electron_barrier_eV": 0.57, "hole_barrier_eV": 0.08, "interface_energy_J_per_m2": -0.3, "depth_of_the_deepest_atom_whose_bonding_differs_from_the_bulks_angstrom": 4.1, "k_mesh": [4, 2, 1], "largest_force_eV_per_angstrom": 0.082, "relaxation_settled": true, "thickest_mixed_layer_angstrom": 6.0, "contact_atoms": 78, "contact_atoms_over_3.6_angstrom_from_the_semiconductors": 10, "structure_from_the_learned_potential": {"lattice_angstrom": [[0.0, 6.951, 0.0], [-12.04, 0.0, 0.0], [4.101, -2.525, 37.551]], "species": ["Cu", "Cu", "Cu", "Cu", "Cu", "Cu", "Pd", "Pd", "Ge", "Ge", "Ge", "Ge", "Cu", "Cu", "Pd", "Cu", "Pd", "Ge", "Pd", "Cu", "Ge", "Cu", "Ge", "Cu", "Pd", "Ge", "Ge", "Ge", "Ge", "Pd", "Pd", "Pd", "Pd", "Ge", "Ge", "Pd", "Pd", "Pd", "Ge", "Ge", "Ge", "Ge", "Ge", "Ge", "Ge", "Ge", "Ge", "Ge", "Ge", "Ge", "Ge", "Ge", "Ge", "Ge", "Ge", "Ge", "Ge", "Ge", "Ge", "Ge", "Ge", "Ge", "Ge", "Ge", "Ge", "Ge", "Ge", "Ge", "Ge", "Ge", "Ge", "Ge", "Ge", "Ge", "Ge", "Ge", "Ge", "Ge", "Ge", "Ge", "Ge", "Ge", "Ge", "Ge", "Ge", "Ge", "Ge", "Ge", "Ge", "Ge", "Ge", "Ge", "Ge", "Ge", "Ge", "Ge", "Ge", "Ge", "Ge", "Ge", "Ge", "Ge", "Ge", "Ge", "Ge", "Ge", "Ge", "Ge", "Ge", "Ge", "Cu", "Pd", "Pd", "Cu", "Pd", "Ge", "Pd", "Pd", "Pd", "Ge", "Ge", "Ge", "Ge", "Pd", "Ge", "Pd", "Pd", "Ge", "Cu", "Pd", "Cu", "Ge", "Cu", "Cu", "Cu", "Cu", "Ge", "Ge", "Ge", "Pd", "Pd", "Pd", "Cu", "Cu", "Cu", "Cu", "Ge", "Pd", "Pd", "Pd", "Pd", "Cu", "Cu", "Cu", "Cu", "Pd", "Pd", "Pd", "Pd", "Cu", "Cu", "Cu", "Cu", "Pd", "Pd", "Pd", "Pd", "Cu", "Cu", "Cu", "Cu", "Pd", "Pd", "Pd", "Pd"], "cartesian_positions_angstrom": [[-4.448, 4.564, -16.302], [-7.898, 4.153, -16.225], [-10.565, 4.406, -16.243], [-1.648, 4.362, -16.178], [-9.046, 6.368, -15.96], [-2.834, 6.51, -15.888], [-0.182, 6.629, -15.615], [-6.43, 6.224, -15.532], [-4.594, 1.136, -15.119], [-7.5, 1.512, -15.236], [-10.252, 0.946, -14.557], [-1.444, 1.876, -14.984], [-3.362, 3.413, -14.428], [-6.073, 3.765, -14.43], [-11.443, 2.976, -14.09], [-4.384, 5.787, -14.065], [-8.686, 3.046, -13.742], [-0.793, 5.021, -13.854], [-10.281, 5.523, -13.789], [-2.05, 0.16, -13.493], [-7.736, 5.456, -13.488], [-6.27, 0.711, -13.207], [-4.828, 2.78, -12.575], [-2.531, 2.23, -12.174], [-2.74, 4.928, -12.317], [-0.088, 1.629, -12.049], [-8.37, 2.039, -11.548], [-5.151, 5.793, -11.696], [-9.79, 5.703, -11.427], [-6.759, 3.87, -11.383], [-0.29, 6.074, -11.282], [-10.527, 3.482, -11.207], [-7.6, 6.674, -11.121], [-2.731, 0.117, -11.003], [-1.169, 3.721, -10.797], [-5.148, 1.116, -10.731], [-10.286, 0.879, -10.413], [-4.086, 3.708, -10.3], [-6.133, 3.471, -8.854], [-0.016, 6.888, -8.737], [-10.101, 3.454, -8.746], [-8.029, -0.018, -8.673], [-3.962, 0.093, -8.619], [-2.019, 3.502, -8.493], [-6.051, 1.217, -7.841], [-8.084, 4.614, -7.844], [-4.115, 4.702, -7.839], [-10.037, 1.157, -7.779], [-1.938, 1.174, -7.771], [-12.02, 4.648, -7.741], [-6.02, 1.158, -5.325], [-8.027, 4.634, -5.325], [-2.007, 1.158, -5.325], [-4.013, 4.634, -5.325], [-10.033, 1.158, -5.325], [0.0, 4.634, -5.325], [-4.013, 2.317, -4.506], [-6.02, 5.793, -4.506], [0.0, 2.317, -4.506], [-2.007, 5.793, -4.506], [-8.027, 2.317, -4.506], [-10.033, 5.793, -4.506], [-4.013, 2.317, -2.048], [-6.02, 5.793, -2.048], [0.0, 2.317, -2.048], [-2.007, 5.793, -2.048], [-8.027, 2.317, -2.048], [-10.033, 5.793, -2.048], [-2.007, 3.476, -1.229], [-4.013, 6.951, -1.229], [-10.033, 3.476, -1.229], [0.0, 6.951, -1.229], [-6.02, 3.476, -1.229], [-8.027, 6.951, -1.229], [-2.007, 3.476, 1.229], [-4.013, 6.951, 1.229], [-10.033, 3.476, 1.229], [0.0, 6.951, 1.229], [-6.02, 3.476, 1.229], [-8.027, 6.951, 1.229], [0.0, 4.634, 2.048], [-2.007, 1.158, 2.048], [-8.027, 4.634, 2.048], [-10.033, 1.158, 2.048], [-4.013, 4.634, 2.048], [-6.02, 1.158, 2.048], [0.0, 4.634, 4.506], [-2.007, 1.158, 4.506], [-8.027, 4.634, 4.506], [-10.033, 1.158, 4.506], [-4.013, 4.634, 4.506], [-6.02, 1.158, 4.506], [-10.033, 5.793, 5.325], [0.0, 2.317, 5.325], [-6.02, 5.793, 5.325], [-8.027, 2.317, 5.325], [-2.007, 5.793, 5.325], [-4.013, 2.317, 5.325], [-8.075, 2.271, 7.771], [-12.022, 2.288, 7.758], [-6.059, 5.758, 7.773], [-10.063, 5.762, 7.821], [-4.037, 2.303, 7.814], [-2.016, 5.804, 7.901], [-2.0, 3.452, 8.646], [-6.027, 3.458, 8.642], [-8.051, 6.86, 8.708], [-10.039, 3.457, 8.691], [-11.999, 0.048, 8.765], [-4.116, 0.026, 8.764], [-7.327, 1.92, 10.119], [-2.037, 0.341, 10.379], [-0.094, 2.823, 10.38], [-6.388, 4.175, 10.879], [-2.898, 3.015, 10.935], [-5.489, 0.228, 10.995], [-9.396, 3.436, 11.136], [-7.934, 6.456, 11.174], [-11.294, 0.322, 11.216], [-11.494, 4.891, 11.493], [-2.127, 5.186, 11.618], [-4.742, 3.448, 12.564], [-1.225, 1.636, 12.376], [-6.708, 1.861, 12.589], [-9.307, 1.228, 12.437], [-3.754, 1.057, 12.732], [-5.81, 5.799, 13.023], [-7.846, 4.361, 12.81], [-11.164, 2.997, 13.086], [-9.94, 5.626, 13.252], [-0.65, 5.125, 13.655], [-3.43, 5.701, 13.792], [-7.949, 0.148, 14.237], [-11.385, 0.646, 14.089], [-1.817, 0.363, 14.485], [-0.832, 2.602, 14.826], [-3.288, 2.309, 15.028], [-6.584, 2.28, 15.002], [-9.569, 2.372, 15.0], [-4.896, 4.189, 15.231], [-7.984, 4.442, 15.238], [-11.087, 4.3, 15.502], [-2.078, 4.581, 15.6], [-9.658, 6.418, 15.951], [-3.661, 6.419, 16.15], [-6.292, 6.399, 15.901], [-0.317, 6.416, 16.155], [-2.026, 1.364, 16.952], [-4.968, 1.595, 16.726], [-8.05, 1.361, 16.737], [-11.126, 1.573, 16.711], [-0.673, 3.514, 17.493], [-3.406, 3.632, 17.45], [-6.634, 3.552, 17.369], [-9.378, 3.6, 17.386], [-1.923, 5.726, 18.025], [-5.09, 5.507, 18.017], [-7.971, 5.73, 17.843], [-11.084, 5.512, 18.071], [-0.341, 0.757, 18.809], [-3.703, 0.537, 18.862], [-6.401, 0.661, 18.717], [-9.646, 0.612, 18.68], [-2.147, 2.565, 19.455], [-5.011, 2.755, 19.288], [-8.054, 2.536, 19.366], [-10.927, 2.797, 19.293], [-0.625, 4.596, 20.025], [-3.441, 4.832, 19.88], [-6.686, 4.628, 19.838], [-9.355, 4.766, 19.769], [-1.859, -0.059, 20.703], [-5.294, -0.43, 20.859], [-8.03, -0.129, 20.585], [-11.022, -0.283, 20.729]]}, "structure_relaxed_in_r2scan": {"lattice_angstrom": [[0.0, 6.951, 0.0], [-12.04, 0.0, 0.0], [4.081, -2.574, 37.509]], "species": ["Cu", "Cu", "Cu", "Cu", "Cu", "Cu", "Pd", "Pd", "Ge", "Ge", "Ge", "Ge", "Cu", "Cu", "Pd", "Cu", "Pd", "Ge", "Pd", "Cu", "Ge", "Cu", "Ge", "Cu", "Pd", "Ge", "Ge", "Ge", "Ge", "Pd", "Pd", "Pd", "Pd", "Ge", "Ge", "Pd", "Pd", "Pd", "Ge", "Ge", "Ge", "Ge", "Ge", "Ge", "Ge", "Ge", "Ge", "Ge", "Ge", "Ge", "Ge", "Ge", "Ge", "Ge", "Ge", "Ge", "Ge", "Ge", "Ge", "Ge", "Ge", "Ge", "Ge", "Ge", "Ge", "Ge", "Ge", "Ge", "Ge", "Ge", "Ge", "Ge", "Ge", "Ge", "Ge", "Ge", "Ge", "Ge", "Ge", "Ge", "Ge", "Ge", "Ge", "Ge", "Ge", "Ge", "Ge", "Ge", "Ge", "Ge", "Ge", "Ge", "Ge", "Ge", "Ge", "Ge", "Ge", "Ge", "Ge", "Ge", "Ge", "Ge", "Ge", "Ge", "Ge", "Ge", "Ge", "Ge", "Ge", "Ge", "Cu", "Pd", "Pd", "Cu", "Pd", "Ge", "Pd", "Pd", "Pd", "Ge", "Ge", "Ge", "Ge", "Pd", "Ge", "Pd", "Pd", "Ge", "Cu", "Pd", "Cu", "Ge", "Cu", "Cu", "Cu", "Cu", "Ge", "Ge", "Ge", "Pd", "Pd", "Pd", "Cu", "Cu", "Cu", "Cu", "Ge", "Pd", "Pd", "Pd", "Pd", "Cu", "Cu", "Cu", "Cu", "Pd", "Pd", "Pd", "Pd", "Cu", "Cu", "Cu", "Cu", "Pd", "Pd", "Pd", "Pd", "Cu", "Cu", "Cu", "Cu", "Pd", "Pd", "Pd", "Pd"], "cartesian_positions_angstrom": [[-4.403, 4.658, -16.28], [-7.914, 4.221, -16.185], [-10.559, 4.456, -16.246], [-1.637, 4.448, -16.164], [-9.096, 6.447, -15.967], [-2.795, 6.594, -15.862], [-0.094, 6.681, -15.593], [-6.44, 6.244, -15.466], [-4.59, 1.222, -15.119], [-7.463, 1.547, -15.273], [-10.123, 0.954, -14.385], [-1.42, 1.901, -15.008], [-3.33, 3.464, -14.418], [-6.0, 3.794, -14.44], [-11.38, 2.971, -14.076], [-4.357, 5.877, -14.044], [-8.578, 3.016, -13.681], [-0.74, 5.019, -13.884], [-10.216, 5.47, -13.775], [-1.963, 0.175, -13.491], [-7.691, 5.445, -13.434], [-6.325, 0.709, -13.172], [-4.826, 2.718, -12.606], [-2.508, 2.268, -12.204], [-2.708, 4.955, -12.327], [-0.086, 1.569, -12.05], [-8.385, 2.012, -11.458], [-5.149, 5.72, -11.65], [-9.724, 5.63, -11.371], [-6.768, 3.832, -11.388], [-0.28, 6.025, -11.27], [-10.581, 3.436, -11.194], [-7.566, 6.676, -11.071], [-2.639, 0.145, -11.026], [-1.169, 3.679, -10.776], [-5.045, 1.038, -10.764], [-10.288, 0.799, -10.394], [-4.104, 3.657, -10.332], [-6.168, 3.482, -8.843], [-0.041, 6.895, -8.724], [-10.126, 3.474, -8.72], [-8.049, 0.001, -8.616], [-4.024, 0.086, -8.598], [-2.02, 3.502, -8.476], [-6.074, 1.23, -7.814], [-8.112, 4.631, -7.832], [-4.14, 4.683, -7.857], [-10.064, 1.171, -7.774], [-1.97, 1.165, -7.783], [-12.04, 4.656, -7.732], [-6.02, 1.158, -5.325], [-8.027, 4.634, -5.325], [-2.007, 1.158, -5.325], [-4.013, 4.634, -5.325], [-10.033, 1.158, -5.325], [0.0, 4.634, -5.325], [-4.013, 2.317, -4.506], [-6.02, 5.793, -4.506], [0.0, 2.317, -4.506], [-2.007, 5.793, -4.506], [-8.027, 2.317, -4.506], [-10.033, 5.793, -4.506], [-4.013, 2.317, -2.048], [-6.02, 5.793, -2.048], [0.0, 2.317, -2.048], [-2.007, 5.793, -2.048], [-8.027, 2.317, -2.048], [-10.033, 5.793, -2.048], [-2.007, 3.476, -1.229], [-4.013, 6.951, -1.229], [-10.033, 3.476, -1.229], [0.0, 6.951, -1.229], [-6.02, 3.476, -1.229], [-8.027, 6.951, -1.229], [-2.007, 3.476, 1.229], [-4.013, 6.951, 1.229], [-10.033, 3.476, 1.229], [0.0, 6.951, 1.229], [-6.02, 3.476, 1.229], [-8.027, 6.951, 1.229], [0.0, 4.634, 2.048], [-2.007, 1.158, 2.048], [-8.027, 4.634, 2.048], [-10.033, 1.158, 2.048], [-4.013, 4.634, 2.048], [-6.02, 1.158, 2.048], [0.0, 4.634, 4.506], [-2.007, 1.158, 4.506], [-8.027, 4.634, 4.506], [-10.033, 1.158, 4.506], [-4.013, 4.634, 4.506], [-6.02, 1.158, 4.506], [-10.033, 5.793, 5.325], [0.0, 2.317, 5.325], [-6.02, 5.793, 5.325], [-8.027, 2.317, 5.325], [-2.007, 5.793, 5.325], [-4.013, 2.317, 5.325], [-8.066, 2.264, 7.746], [-11.984, 2.27, 7.756], [-6.057, 5.75, 7.766], [-10.038, 5.734, 7.82], [-4.062, 2.3, 7.83], [-1.994, 5.803, 7.903], [-1.987, 3.435, 8.598], [-6.059, 3.451, 8.634], [-8.034, 6.832, 8.713], [-10.005, 3.434, 8.696], [-11.963, 0.013, 8.755], [-4.129, 0.005, 8.758], [-7.481, 1.885, 10.101], [-2.008, 0.281, 10.318], [-0.022, 2.767, 10.36], [-6.671, 4.129, 10.825], [-2.753, 2.911, 10.88], [-5.458, 0.18, 11.001], [-9.385, 3.504, 11.141], [-7.913, 6.468, 11.208], [-11.263, 0.304, 11.234], [-11.523, 4.874, 11.453], [-2.123, 5.126, 11.537], [-4.776, 3.455, 12.143], [-1.195, 1.543, 12.371], [-6.68, 1.818, 12.518], [-9.292, 1.288, 12.414], [-3.79, 1.113, 12.771], [-5.723, 5.695, 12.992], [-7.882, 4.436, 12.874], [-11.217, 2.987, 13.067], [-10.0, 5.623, 13.244], [-0.678, 5.125, 13.633], [-3.377, 5.58, 13.747], [-7.893, 0.104, 14.172], [-11.461, 0.62, 14.079], [-1.893, 0.351, 14.494], [-0.834, 2.586, 14.847], [-3.292, 2.391, 14.994], [-6.518, 2.241, 14.912], [-9.544, 2.325, 14.9], [-4.934, 4.228, 15.369], [-7.971, 4.433, 15.276], [-11.06, 4.251, 15.494], [-2.056, 4.584, 15.61], [-9.652, 6.438, 15.883], [-3.666, 6.419, 16.127], [-6.305, 6.418, 15.92], [-0.321, 6.39, 16.118], [-2.049, 1.378, 16.929], [-4.964, 1.617, 16.706], [-8.016, 1.404, 16.692], [-11.117, 1.574, 16.648], [-0.668, 3.514, 17.479], [-3.381, 3.639, 17.471], [-6.641, 3.579, 17.377], [-9.374, 3.603, 17.374], [-1.918, 5.744, 18.016], [-5.074, 5.534, 18.034], [-7.997, 5.766, 17.821], [-11.072, 5.546, 18.052], [-0.335, 0.802, 18.766], [-3.708, 0.579, 18.858], [-6.399, 0.685, 18.688], [-9.644, 0.659, 18.636], [-2.137, 2.586, 19.455], [-5.022, 2.79, 19.259], [-8.044, 2.569, 19.334], [-10.926, 2.834, 19.252], [-0.622, 4.619, 20.02], [-3.422, 4.838, 19.886], [-6.706, 4.676, 19.805], [-9.346, 4.789, 19.766], [-1.851, -0.01, 20.652], [-5.313, -0.421, 20.865], [-8.034, -0.088, 20.543], [-11.018, -0.246, 20.685]]}}, {"contact_face": "(210)", "contact_strains_percent": [4.3, 1.0], "area_angstrom2": 83.7, "formula": "Cu36Ge93Pd44", "electron_barrier_eV": 0.64, "hole_barrier_eV": 0.02, "interface_energy_J_per_m2": -0.33, "depth_of_the_deepest_atom_whose_bonding_differs_from_the_bulks_angstrom": 4.1, "k_mesh": [4, 2, 1], "largest_force_eV_per_angstrom": 0.068, "relaxation_settled": true, "thickest_mixed_layer_angstrom": 5.1, "contact_atoms": 80, "contact_atoms_over_3.6_angstrom_from_the_semiconductors": 15, "structure_from_the_learned_potential": {"lattice_angstrom": [[0.0, 6.951, 0.0], [-12.04, 0.0, 0.0], [-0.345, -2.998, 37.09]], "species": ["Cu", "Cu", "Cu", "Cu", "Pd", "Pd", "Pd", "Pd", "Ge", "Cu", "Cu", "Cu", "Ge", "Cu", "Cu", "Pd", "Ge", "Ge", "Ge", "Cu", "Pd", "Pd", "Ge", "Ge", "Ge", "Cu", "Pd", "Pd", "Cu", "Pd", "Ge", "Pd", "Pd", "Ge", "Ge", "Ge", "Pd", "Pd", "Ge", "Ge", "Ge", "Ge", "Ge", "Ge", "Ge", "Ge", "Ge", "Ge", "Ge", "Ge", "Ge", "Ge", "Ge", "Ge", "Ge", "Ge", "Ge", "Ge", "Ge", "Ge", "Ge", "Ge", "Ge", "Ge", "Ge", "Ge", "Ge", "Ge", "Ge", "Ge", "Ge", "Ge", "Ge", "Ge", "Ge", "Ge", "Ge", "Ge", "Ge", "Ge", "Ge", "Ge", "Ge", "Ge", "Ge", "Ge", "Ge", "Ge", "Ge", "Ge", "Ge", "Ge", "Ge", "Ge", "Ge", "Ge", "Ge", "Ge", "Ge", "Ge", "Ge", "Ge", "Ge", "Ge", "Ge", "Ge", "Ge", "Ge", "Ge", "Ge", "Pd", "Pd", "Pd", "Ge", "Pd", "Pd", "Pd", "Cu", "Pd", "Ge", "Ge", "Ge", "Pd", "Ge", "Ge", "Ge", "Pd", "Cu", "Cu", "Cu", "Cu", "Pd", "Cu", "Pd", "Cu", "Cu", "Cu", "Pd", "Cu", "Pd", "Pd", "Cu", "Cu", "Ge", "Ge", "Pd", "Pd", "Pd", "Pd", "Cu", "Cu", "Cu", "Cu", "Pd", "Pd", "Pd", "Pd", "Cu", "Cu", "Cu", "Cu", "Pd", "Pd", "Pd", "Pd", "Cu", "Cu", "Cu", "Cu", "Pd", "Pd", "Pd", "Pd"], "cartesian_positions_angstrom": [[-4.396, 6.545, -16.274], [-1.135, 6.334, -16.415], [-7.312, 6.456, -16.305], [-10.227, 6.559, -16.28], [-5.819, 4.389, -15.783], [-8.742, 4.321, -15.809], [-11.57, 4.309, -15.758], [-2.969, 4.456, -15.643], [-10.186, 2.188, -15.218], [-7.181, 2.393, -15.044], [-1.316, 2.522, -14.912], [-4.401, 2.304, -14.964], [-2.624, 0.404, -14.716], [-5.921, 0.314, -14.469], [-11.872, 0.413, -14.463], [-8.732, 0.444, -14.014], [-1.146, 5.016, -14.077], [-10.101, 5.373, -14.016], [-4.74, 5.191, -13.744], [-7.24, 5.175, -13.716], [-8.999, 3.203, -13.228], [-3.069, 3.587, -12.932], [-6.921, 1.786, -12.731], [-4.194, 1.304, -12.651], [-0.976, 2.21, -12.435], [-10.775, 1.456, -12.422], [-11.575, 4.308, -12.02], [-1.122, 6.675, -12.207], [-9.035, 5.318, -11.73], [-3.919, 6.043, -11.406], [-6.579, 5.856, -11.416], [-8.568, 0.758, -11.053], [-7.158, 3.527, -10.988], [-1.921, 4.503, -10.926], [-10.996, 6.562, -10.895], [-9.717, 3.052, -10.812], [-2.732, 1.745, -10.702], [-5.719, 1.132, -10.57], [-3.997, 6.936, -8.899], [-6.032, 3.43, -8.774], [-8.023, 0.057, -8.704], [-2.039, 3.495, -8.642], [-11.936, 6.916, -8.613], [-10.026, 3.45, -8.427], [-1.993, 1.104, -7.923], [-7.982, 4.662, -7.815], [-4.065, 4.653, -7.86], [-5.98, 1.144, -7.811], [-0.022, 4.619, -7.761], [-9.994, 1.127, -7.709], [-6.02, 1.158, -5.325], [-8.027, 4.634, -5.325], [-2.007, 1.158, -5.325], [-4.013, 4.634, -5.325], [-10.033, 1.158, -5.325], [0.0, 4.634, -5.325], [-4.013, 2.317, -4.506], [-6.02, 5.793, -4.506], [0.0, 2.317, -4.506], [-2.007, 5.793, -4.506], [-8.027, 2.317, -4.506], [-10.033, 5.793, -4.506], [-4.013, 2.317, -2.048], [-6.02, 5.793, -2.048], [0.0, 2.317, -2.048], [-2.007, 5.793, -2.048], [-8.027, 2.317, -2.048], [-10.033, 5.793, -2.048], [-2.007, 3.476, -1.229], [-4.013, 6.951, -1.229], [-10.033, 3.476, -1.229], [0.0, 6.951, -1.229], [-6.02, 3.476, -1.229], [-8.027, 6.951, -1.229], [-2.007, 3.476, 1.229], [-4.013, 6.951, 1.229], [-10.033, 3.476, 1.229], [0.0, 6.951, 1.229], [-6.02, 3.476, 1.229], [-8.027, 6.951, 1.229], [0.0, 4.634, 2.048], [-2.007, 1.158, 2.048], [-8.027, 4.634, 2.048], [-10.033, 1.158, 2.048], [-4.013, 4.634, 2.048], [-6.02, 1.158, 2.048], [0.0, 4.634, 4.506], [-2.007, 1.158, 4.506], [-8.027, 4.634, 4.506], [-10.033, 1.158, 4.506], [-4.013, 4.634, 4.506], [-6.02, 1.158, 4.506], [-10.033, 5.793, 5.325], [0.0, 2.317, 5.325], [-6.02, 5.793, 5.325], [-8.027, 2.317, 5.325], [-2.007, 5.793, 5.325], [-4.013, 2.317, 5.325], [-1.99, 5.801, 7.748], [-6.022, 5.787, 7.793], [-0.022, 2.383, 7.79], [-8.065, 2.349, 7.793], [-10.06, 5.822, 7.838], [-3.938, 2.348, 7.87], [-0.043, 0.071, 8.583], [-3.994, 6.902, 8.664], [-8.026, -0.001, 8.655], [-6.018, 3.446, 8.667], [-10.08, 3.496, 8.683], [-1.937, 3.564, 8.77], [-4.702, 1.643, 10.433], [-7.502, 1.875, 10.469], [-10.312, 2.435, 10.918], [-0.721, 6.586, 10.93], [-3.434, 6.016, 11.03], [-8.287, 6.279, 11.079], [-1.232, 4.157, 11.089], [-10.713, 5.018, 11.211], [-5.986, 4.151, 11.106], [-5.868, 6.578, 11.392], [-8.5, 3.951, 11.656], [-3.564, 3.637, 11.783], [-2.267, 1.563, 11.84], [-12.153, 2.488, 12.56], [-8.805, 1.216, 12.564], [-5.956, 2.092, 12.634], [-11.06, 0.264, 12.687], [-4.338, 0.287, 13.152], [-1.576, 6.578, 13.24], [-9.198, 5.364, 13.546], [-5.884, 5.195, 13.61], [-11.896, 4.763, 13.599], [-3.343, 5.036, 13.751], [-7.714, 3.222, 13.908], [-1.803, 3.046, 14.189], [-4.362, 2.87, 14.235], [-10.385, 2.772, 14.227], [-6.14, 1.002, 14.895], [-0.191, 1.23, 14.983], [-9.006, 0.759, 14.908], [-2.866, 0.89, 15.065], [-7.448, 5.71, 15.418], [-4.658, 5.936, 15.604], [-10.624, 5.89, 15.533], [-1.645, 5.696, 15.586], [-9.185, 3.931, 16.159], [-6.001, 3.735, 16.082], [-3.134, 3.862, 16.254], [-0.064, 3.794, 16.167], [-10.533, 1.761, 16.792], [-7.659, 1.868, 16.845], [-4.549, 1.704, 16.863], [-1.608, 1.883, 17.033], [-9.042, 6.591, 17.392], [-6.177, 6.732, 17.452], [-3.021, 6.614, 17.542], [-0.14, 6.702, 17.343], [-10.683, 4.713, 18.212], [-7.515, 4.581, 18.044], [-4.691, 4.718, 18.154], [-1.531, 4.545, 18.222], [-9.137, 2.686, 18.792], [-6.086, 2.614, 18.769], [-3.22, 2.676, 18.876], [0.061, 2.589, 18.795], [-10.555, 0.504, 19.241], [-7.628, 0.631, 19.316], [-4.616, 0.526, 19.377], [-1.645, 0.69, 19.479], [-9.026, 5.491, 20.039], [-6.167, 5.525, 20.076], [-3.074, 5.479, 20.13], [-0.172, 5.571, 20.164]]}, "structure_relaxed_in_r2scan": {"lattice_angstrom": [[0.0, 6.951, 0.0], [-12.04, 0.0, 0.0], [-0.318, -3.035, 37.073]], "species": ["Cu", "Cu", "Cu", "Cu", "Pd", "Pd", "Pd", "Pd", "Ge", "Cu", "Cu", "Cu", "Ge", "Cu", "Cu", "Pd", "Ge", "Ge", "Ge", "Cu", "Pd", "Pd", "Ge", "Ge", "Ge", "Cu", "Pd", "Pd", "Cu", "Pd", "Ge", "Pd", "Pd", "Ge", "Ge", "Ge", "Pd", "Pd", "Ge", "Ge", "Ge", "Ge", "Ge", "Ge", "Ge", "Ge", "Ge", "Ge", "Ge", "Ge", "Ge", "Ge", "Ge", "Ge", "Ge", "Ge", "Ge", "Ge", "Ge", "Ge", "Ge", "Ge", "Ge", "Ge", "Ge", "Ge", "Ge", "Ge", "Ge", "Ge", "Ge", "Ge", "Ge", "Ge", "Ge", "Ge", "Ge", "Ge", "Ge", "Ge", "Ge", "Ge", "Ge", "Ge", "Ge", "Ge", "Ge", "Ge", "Ge", "Ge", "Ge", "Ge", "Ge", "Ge", "Ge", "Ge", "Ge", "Ge", "Ge", "Ge", "Ge", "Ge", "Ge", "Ge", "Ge", "Ge", "Ge", "Ge", "Ge", "Ge", "Pd", "Pd", "Pd", "Ge", "Pd", "Pd", "Pd", "Cu", "Pd", "Ge", "Ge", "Ge", "Pd", "Ge", "Ge", "Ge", "Pd", "Cu", "Cu", "Cu", "Cu", "Pd", "Cu", "Pd", "Cu", "Cu", "Cu", "Pd", "Cu", "Pd", "Pd", "Cu", "Cu", "Ge", "Ge", "Pd", "Pd", "Pd", "Pd", "Cu", "Cu", "Cu", "Cu", "Pd", "Pd", "Pd", "Pd", "Cu", "Cu", "Cu", "Cu", "Pd", "Pd", "Pd", "Pd", "Cu", "Cu", "Cu", "Cu", "Pd", "Pd", "Pd", "Pd"], "cartesian_positions_angstrom": [[-4.402, 6.546, -16.296], [-1.154, 6.356, -16.41], [-7.327, 6.476, -16.33], [-10.245, 6.554, -16.298], [-5.85, 4.42, -15.797], [-8.757, 4.348, -15.819], [-11.607, 4.312, -15.758], [-2.983, 4.451, -15.649], [-10.204, 2.216, -15.203], [-7.192, 2.404, -15.032], [-1.331, 2.522, -14.851], [-4.433, 2.333, -14.952], [-2.62, 0.402, -14.665], [-5.933, 0.304, -14.504], [-11.845, 0.438, -14.469], [-8.744, 0.444, -14.031], [-1.174, 5.027, -14.077], [-10.138, 5.386, -14.015], [-4.781, 5.142, -13.73], [-7.276, 5.194, -13.733], [-9.006, 3.206, -13.252], [-3.09, 3.596, -12.916], [-6.917, 1.746, -12.726], [-4.219, 1.316, -12.647], [-0.992, 2.243, -12.33], [-10.79, 1.484, -12.373], [-11.528, 4.305, -11.988], [-1.076, 6.691, -12.228], [-9.002, 5.311, -11.752], [-3.938, 6.014, -11.385], [-6.568, 5.819, -11.419], [-8.566, 0.735, -11.034], [-7.128, 3.497, -10.995], [-1.876, 4.535, -10.947], [-10.981, 6.579, -10.868], [-9.67, 3.061, -10.801], [-2.784, 1.695, -10.66], [-5.722, 1.075, -10.545], [-4.0, 6.923, -8.851], [-6.058, 3.444, -8.758], [-8.021, 0.061, -8.665], [-2.029, 3.502, -8.66], [-11.918, 6.904, -8.593], [-10.034, 3.468, -8.425], [-1.976, 1.097, -7.926], [-7.983, 4.665, -7.798], [-4.073, 4.625, -7.86], [-5.983, 1.159, -7.804], [-0.02, 4.614, -7.754], [-9.993, 1.139, -7.709], [-6.02, 1.158, -5.325], [-8.027, 4.634, -5.325], [-2.007, 1.158, -5.325], [-4.013, 4.634, -5.325], [-10.033, 1.158, -5.325], [0.0, 4.634, -5.325], [-4.013, 2.317, -4.506], [-6.02, 5.793, -4.506], [0.0, 2.317, -4.506], [-2.007, 5.793, -4.506], [-8.027, 2.317, -4.506], [-10.033, 5.793, -4.506], [-4.013, 2.317, -2.048], [-6.02, 5.793, -2.048], [0.0, 2.317, -2.048], [-2.007, 5.793, -2.048], [-8.027, 2.317, -2.048], [-10.033, 5.793, -2.048], [-2.007, 3.476, -1.229], [-4.013, 6.951, -1.229], [-10.033, 3.476, -1.229], [0.0, 6.951, -1.229], [-6.02, 3.476, -1.229], [-8.027, 6.951, -1.229], [-2.007, 3.476, 1.229], [-4.013, 6.951, 1.229], [-10.033, 3.476, 1.229], [0.0, 6.951, 1.229], [-6.02, 3.476, 1.229], [-8.027, 6.951, 1.229], [0.0, 4.634, 2.048], [-2.007, 1.158, 2.048], [-8.027, 4.634, 2.048], [-10.033, 1.158, 2.048], [-4.013, 4.634, 2.048], [-6.02, 1.158, 2.048], [0.0, 4.634, 4.506], [-2.007, 1.158, 4.506], [-8.027, 4.634, 4.506], [-10.033, 1.158, 4.506], [-4.013, 4.634, 4.506], [-6.02, 1.158, 4.506], [-10.033, 5.793, 5.325], [0.0, 2.317, 5.325], [-6.02, 5.793, 5.325], [-8.027, 2.317, 5.325], [-2.007, 5.793, 5.325], [-4.013, 2.317, 5.325], [-1.995, 5.794, 7.746], [-6.031, 5.807, 7.789], [-0.028, 2.37, 7.797], [-8.071, 2.35, 7.801], [-10.067, 5.833, 7.83], [-3.931, 2.359, 7.87], [-0.045, 0.056, 8.58], [-3.992, 6.892, 8.649], [-8.039, -0.015, 8.667], [-6.015, 3.461, 8.627], [-10.082, 3.508, 8.649], [-1.934, 3.562, 8.776], [-4.726, 1.647, 10.392], [-7.549, 1.885, 10.444], [-10.368, 2.462, 10.863], [-0.709, 6.558, 10.914], [-3.418, 6.007, 11.008], [-8.257, 6.272, 11.12], [-1.207, 4.123, 11.093], [-10.704, 5.022, 11.22], [-5.998, 4.132, 11.091], [-5.828, 6.571, 11.395], [-8.518, 3.945, 11.649], [-3.564, 3.639, 11.772], [-2.267, 1.57, 11.752], [-12.176, 2.436, 12.591], [-8.807, 1.275, 12.542], [-5.976, 2.078, 12.631], [-11.008, 0.258, 12.665], [-4.299, 0.327, 13.122], [-1.564, 6.635, 13.21], [-9.199, 5.359, 13.554], [-5.884, 5.188, 13.6], [-11.91, 4.776, 13.596], [-3.324, 5.069, 13.726], [-7.729, 3.223, 13.931], [-1.824, 3.067, 14.159], [-4.386, 2.92, 14.229], [-10.401, 2.784, 14.241], [-6.126, 0.986, 14.882], [-0.189, 1.19, 14.979], [-9.022, 0.742, 14.882], [-2.883, 0.917, 15.066], [-7.445, 5.726, 15.43], [-4.654, 5.921, 15.585], [-10.631, 5.879, 15.527], [-1.641, 5.735, 15.522], [-9.179, 3.939, 16.174], [-6.009, 3.755, 16.083], [-3.099, 3.877, 16.253], [-0.076, 3.809, 16.188], [-10.538, 1.767, 16.778], [-7.659, 1.834, 16.812], [-4.551, 1.728, 16.849], [-1.593, 1.859, 17.014], [-9.058, 6.584, 17.384], [-6.14, 6.715, 17.443], [-3.032, 6.606, 17.534], [-0.133, 6.672, 17.336], [-10.675, 4.688, 18.23], [-7.519, 4.601, 18.049], [-4.658, 4.68, 18.159], [-1.543, 4.548, 18.246], [-9.12, 2.669, 18.765], [-6.104, 2.601, 18.735], [-3.192, 2.636, 18.853], [0.05, 2.564, 18.782], [-10.55, 0.501, 19.232], [-7.62, 0.596, 19.299], [-4.618, 0.52, 19.374], [-1.635, 0.643, 19.463], [-9.022, 5.478, 20.037], [-6.154, 5.496, 20.067], [-3.077, 5.467, 20.15], [-0.162, 5.553, 20.171]]}}, {"contact_face": "(100)", "contact_strains_percent": [5.0, -4.8], "area_angstrom2": 97.6, "formula": "Cu43Ge104Pd56", "electron_barrier_eV": 0.62, "hole_barrier_eV": 0.03, "interface_energy_J_per_m2": -0.23, "depth_of_the_deepest_atom_whose_bonding_differs_from_the_bulks_angstrom": 4.1, "k_mesh": [4, 2, 1], "largest_force_eV_per_angstrom": 0.063, "relaxation_settled": true, "thickest_mixed_layer_angstrom": 4.3, "contact_atoms": 99, "contact_atoms_over_3.6_angstrom_from_the_semiconductors": 37, "structure_from_the_learned_potential": {"lattice_angstrom": [[0.0, 6.951, 0.0], [-14.047, -3.476, 0.0], [-4.858, -3.6, 37.151]], "species": ["Pd", "Pd", "Pd", "Pd", "Pd", "Pd", "Pd", "Pd", "Pd", "Pd", "Pd", "Cu", "Cu", "Cu", "Cu", "Cu", "Cu", "Cu", "Cu", "Cu", "Cu", "Cu", "Ge", "Ge", "Pd", "Pd", "Pd", "Pd", "Pd", "Pd", "Pd", "Ge", "Pd", "Ge", "Pd", "Ge", "Ge", "Ge", "Pd", "Pd", "Pd", "Ge", "Ge", "Ge", "Ge", "Ge", "Ge", "Ge", "Ge", "Ge", "Ge", "Ge", "Ge", "Ge", "Ge", "Ge", "Ge", "Ge", "Ge", "Ge", "Ge", "Ge", "Ge", "Ge", "Ge", "Ge", "Ge", "Ge", "Ge", "Ge", "Ge", "Ge", "Ge", "Ge", "Ge", "Ge", "Ge", "Ge", "Ge", "Ge", "Ge", "Ge", "Ge", "Ge", "Ge", "Ge", "Ge", "Ge", "Ge", "Ge", "Ge", "Ge", "Ge", "Ge", "Ge", "Ge", "Ge", "Ge", "Ge", "Ge", "Ge", "Ge", "Ge", "Ge", "Ge", "Ge", "Ge", "Ge", "Ge", "Ge", "Ge", "Ge", "Ge", "Ge", "Ge", "Ge", "Ge", "Ge", "Ge", "Ge", "Ge", "Ge", "Ge", "Ge", "Ge", "Pd", "Pd", "Pd", "Cu", "Ge", "Ge", "Ge", "Pd", "Pd", "Ge", "Pd", "Pd", "Pd", "Cu", "Ge", "Ge", "Ge", "Cu", "Pd", "Pd", "Pd", "Cu", "Ge", "Cu", "Cu", "Ge", "Cu", "Cu", "Cu", "Ge", "Ge", "Cu", "Ge", "Ge", "Pd", "Pd", "Pd", "Pd", "Pd", "Pd", "Pd", "Pd", "Pd", "Pd", "Pd", "Cu", "Cu", "Cu", "Cu", "Cu", "Cu", "Cu", "Cu", "Cu", "Cu", "Cu", "Pd", "Pd", "Pd", "Pd", "Pd", "Pd", "Pd", "Pd", "Pd", "Pd", "Pd", "Cu", "Cu", "Cu", "Cu", "Cu", "Cu", "Cu", "Cu", "Cu", "Cu", "Cu"], "cartesian_positions_angstrom": [[-10.74, -1.175, -15.33], [-7.093, 4.327, -15.348], [-4.488, 5.517, -15.262], [-12.006, 1.709, -15.184], [-13.49, -2.295, -15.195], [-3.201, 2.528, -15.1], [-0.569, 3.854, -15.091], [-5.718, 1.27, -15.101], [-1.938, -0.178, -15.155], [-9.549, 3.035, -15.208], [-8.216, 0.081, -15.106], [-5.266, 3.523, -13.807], [-12.53, -0.341, -13.744], [-13.941, 2.561, -13.766], [-11.528, 3.973, -13.78], [-2.577, 4.606, -13.718], [-3.851, 0.425, -13.59], [-6.334, -0.986, -13.578], [-10.245, 0.63, -13.64], [-1.369, 1.866, -13.478], [-8.904, -1.925, -13.52], [-7.527, 2.418, -13.692], [-9.718, 2.84, -12.704], [-8.145, 0.266, -12.552], [-13.33, -2.234, -12.19], [-1.853, 6.503, -12.103], [-3.577, 2.616, -12.173], [-11.905, 1.902, -12.125], [-0.292, 3.986, -12.104], [-5.924, 1.127, -12.046], [-4.471, 5.36, -11.948], [-5.885, 3.49, -11.23], [-10.446, -2.355, -11.167], [-12.126, -0.401, -11.113], [-7.469, -1.47, -11.011], [-2.376, 4.295, -10.95], [-13.816, 2.783, -10.886], [-3.744, 0.538, -10.87], [-9.748, 0.391, -10.718], [-8.233, 2.726, -10.818], [-1.464, 1.809, -10.393], [-9.949, 3.481, -8.895], [-8.055, -0.066, -8.822], [-6.06, 3.458, -8.679], [-12.032, -0.031, -8.625], [-2.009, 3.568, -8.573], [-14.008, -3.468, -8.54], [-4.075, 0.02, -8.493], [-10.013, 1.185, -7.868], [-8.054, 4.634, -7.811], [-11.94, -2.352, -7.818], [-6.12, 1.147, -7.811], [-2.031, 1.174, -7.806], [-4.074, 4.62, -7.777], [-14.023, 1.159, -7.747], [-8.027, 4.634, -5.325], [-4.013, 4.634, -5.325], [-6.02, 1.158, -5.325], [0.0, 4.634, -5.325], [-2.007, 1.158, -5.325], [-10.033, 1.158, -5.325], [-12.04, -2.317, -5.325], [-6.02, -1.158, -4.506], [-2.007, 5.793, -4.506], [-4.013, 2.317, -4.506], [-12.04, 2.317, -4.506], [0.0, 2.317, -4.506], [-8.027, 2.317, -4.506], [-10.033, -1.158, -4.506], [-6.02, -1.158, -2.048], [-2.007, 5.793, -2.048], [-4.013, 2.317, -2.048], [-12.04, 2.317, -2.048], [0.0, 2.317, -2.048], [-8.027, 2.317, -2.048], [-10.033, -1.158, -2.048], [-4.013, 0.0, -1.229], [0.0, 6.951, -1.229], [-2.007, 3.476, -1.229], [-10.033, 3.476, -1.229], [-12.04, 0.0, -1.229], [-6.02, 3.476, -1.229], [-8.027, 0.0, -1.229], [-4.013, 0.0, 1.229], [0.0, 6.951, 1.229], [-2.007, 3.476, 1.229], [-10.033, 3.476, 1.229], [-12.04, 0.0, 1.229], [-6.02, 3.476, 1.229], [-8.027, 0.0, 1.229], [-2.007, 1.158, 2.048], [-12.04, -2.317, 2.048], [0.0, 4.634, 2.048], [-8.027, 4.634, 2.048], [-10.033, 1.158, 2.048], [-4.013, 4.634, 2.048], [-6.02, 1.158, 2.048], [-2.007, 1.158, 4.506], [-12.04, -2.317, 4.506], [0.0, 4.634, 4.506], [-8.027, 4.634, 4.506], [-10.033, 1.158, 4.506], [-4.013, 4.634, 4.506], [-6.02, 1.158, 4.506], [0.0, 2.317, 5.325], [-10.033, -1.158, 5.325], [-12.04, 2.317, 5.325], [-6.02, -1.158, 5.325], [-8.027, 2.317, 5.325], [-2.007, 5.793, 5.325], [-4.013, 2.317, 5.325], [-8.07, 2.22, 7.766], [-2.08, 5.714, 7.779], [-0.037, 2.363, 7.778], [-3.977, 2.298, 7.799], [-6.047, -1.139, 7.802], [-9.973, -1.22, 7.806], [-11.987, 2.214, 7.906], [-6.05, 3.447, 8.438], [-0.043, 6.957, 8.494], [-4.041, 0.002, 8.686], [-12.002, -0.173, 8.787], [-9.969, 3.453, 8.78], [-2.025, 3.458, 8.809], [-7.98, -0.016, 8.85], [-12.12, 3.606, 10.357], [-1.789, 5.992, 10.434], [-9.877, -0.961, 10.472], [-11.203, 1.28, 10.668], [-6.646, 3.043, 10.77], [-0.536, 1.074, 10.908], [-4.647, 0.428, 11.097], [-7.262, 0.677, 11.174], [-9.181, 3.097, 11.158], [-13.642, 1.584, 11.331], [-1.64, 3.343, 11.278], [-12.71, -0.78, 11.386], [-5.757, 5.216, 11.781], [-4.35, 2.73, 12.02], [-3.328, 5.1, 12.188], [-9.443, 0.848, 12.328], [-10.875, -2.373, 12.386], [-2.586, 0.934, 12.453], [-8.421, -1.531, 12.79], [-13.261, 3.439, 12.934], [-6.946, 2.997, 13.155], [-11.88, 0.964, 13.166], [-0.413, 2.509, 13.318], [-2.565, 3.514, 13.953], [-7.565, 0.702, 14.048], [-6.234, 5.312, 14.258], [-12.278, -1.389, 14.291], [-11.082, 2.913, 14.384], [-10.02, -0.216, 14.422], [-4.869, 2.382, 14.425], [-3.3, -0.538, 14.457], [-1.102, 0.611, 14.565], [-13.817, 1.671, 14.625], [-8.804, 3.844, 14.677], [-5.441, 0.276, 15.643], [-4.258, 4.463, 15.814], [-0.44, 2.961, 15.774], [-8.022, -1.026, 15.932], [-11.876, 0.757, 15.845], [-6.722, 3.167, 15.942], [-2.998, 1.664, 15.86], [-9.206, 1.785, 15.884], [-13.074, 3.563, 16.011], [-1.681, 5.549, 16.077], [-10.596, -2.156, 16.08], [-8.665, 3.859, 17.56], [-7.29, 1.058, 17.414], [-6.112, 5.248, 17.519], [-11.11, 2.634, 17.505], [-9.959, -0.092, 17.416], [-13.71, 1.407, 17.548], [-12.585, -1.235, 17.393], [-2.346, 3.55, 17.521], [-1.057, 0.899, 17.389], [-4.825, 2.341, 17.501], [-3.653, -0.406, 17.458], [-9.218, 1.784, 19.015], [-8.073, -0.916, 18.929], [-6.722, 3.09, 19.002], [-11.79, 0.596, 18.995], [-10.625, -2.126, 18.903], [-0.379, 2.863, 19.008], [-13.13, 3.591, 18.823], [-2.914, 1.55, 19.018], [-1.693, 5.734, 18.887], [-5.485, 0.34, 19.032], [-4.235, 4.445, 18.973], [-8.705, 3.966, 20.39], [-7.36, 1.013, 20.596], [-6.203, 5.226, 20.436], [-11.227, 2.77, 20.334], [-9.943, -0.257, 20.565], [-13.752, 1.548, 20.275], [-12.482, -1.476, 20.509], [-2.354, 3.651, 20.451], [-0.91, 0.78, 20.455], [-4.816, 2.367, 20.566], [-3.544, -0.458, 20.485]]}, "structure_relaxed_in_r2scan": {"lattice_angstrom": [[0.0, 6.951, 0.0], [-14.047, -3.476, 0.0], [-4.843, -3.592, 37.113]], "species": ["Pd", "Pd", "Pd", "Pd", "Pd", "Pd", "Pd", "Pd", "Pd", "Pd", "Pd", "Cu", "Cu", "Cu", "Cu", "Cu", "Cu", "Cu", "Cu", "Cu", "Cu", "Cu", "Ge", "Ge", "Pd", "Pd", "Pd", "Pd", "Pd", "Pd", "Pd", "Ge", "Pd", "Ge", "Pd", "Ge", "Ge", "Ge", "Pd", "Pd", "Pd", "Ge", "Ge", "Ge", "Ge", "Ge", "Ge", "Ge", "Ge", "Ge", "Ge", "Ge", "Ge", "Ge", "Ge", "Ge", "Ge", "Ge", "Ge", "Ge", "Ge", "Ge", "Ge", "Ge", "Ge", "Ge", "Ge", "Ge", "Ge", "Ge", "Ge", "Ge", "Ge", "Ge", "Ge", "Ge", "Ge", "Ge", "Ge", "Ge", "Ge", "Ge", "Ge", "Ge", "Ge", "Ge", "Ge", "Ge", "Ge", "Ge", "Ge", "Ge", "Ge", "Ge", "Ge", "Ge", "Ge", "Ge", "Ge", "Ge", "Ge", "Ge", "Ge", "Ge", "Ge", "Ge", "Ge", "Ge", "Ge", "Ge", "Ge", "Ge", "Ge", "Ge", "Ge", "Ge", "Ge", "Ge", "Ge", "Ge", "Ge", "Ge", "Ge", "Ge", "Ge", "Pd", "Pd", "Pd", "Cu", "Ge", "Ge", "Ge", "Pd", "Pd", "Ge", "Pd", "Pd", "Pd", "Cu", "Ge", "Ge", "Ge", "Cu", "Pd", "Pd", "Pd", "Cu", "Ge", "Cu", "Cu", "Ge", "Cu", "Cu", "Cu", "Ge", "Ge", "Cu", "Ge", "Ge", "Pd", "Pd", "Pd", "Pd", "Pd", "Pd", "Pd", "Pd", "Pd", "Pd", "Pd", "Cu", "Cu", "Cu", "Cu", "Cu", "Cu", "Cu", "Cu", "Cu", "Cu", "Cu", "Pd", "Pd", "Pd", "Pd", "Pd", "Pd", "Pd", "Pd", "Pd", "Pd", "Pd", "Cu", "Cu", "Cu", "Cu", "Cu", "Cu", "Cu", "Cu", "Cu", "Cu", "Cu"], "cartesian_positions_angstrom": [[-10.775, -1.17, -15.309], [-7.088, 4.311, -15.306], [-4.49, 5.504, -15.205], [-12.036, 1.701, -15.157], [-13.484, -2.315, -15.162], [-3.202, 2.556, -15.106], [-0.587, 3.861, -15.081], [-5.735, 1.294, -15.1], [-1.93, -0.187, -15.115], [-9.569, 3.032, -15.163], [-8.236, 0.078, -15.098], [-5.253, 3.496, -13.765], [-12.572, -0.345, -13.716], [-13.95, 2.544, -13.732], [-11.53, 3.972, -13.74], [-2.566, 4.613, -13.689], [-3.86, 0.47, -13.6], [-6.35, -0.971, -13.568], [-10.26, 0.589, -13.587], [-1.376, 1.877, -13.49], [-8.926, -1.923, -13.502], [-7.549, 2.453, -13.636], [-9.754, 2.811, -12.672], [-8.12, 0.279, -12.549], [-13.351, -2.251, -12.182], [-1.854, 6.557, -12.113], [-3.512, 2.633, -12.142], [-11.95, 1.877, -12.117], [-0.341, 3.968, -12.087], [-5.902, 1.178, -12.051], [-4.472, 5.375, -11.986], [-5.891, 3.533, -11.228], [-10.45, -2.414, -11.103], [-12.133, -0.428, -11.098], [-7.516, -1.444, -10.96], [-2.412, 4.386, -10.907], [-13.832, 2.776, -10.85], [-3.787, 0.534, -10.859], [-9.739, 0.356, -10.73], [-8.228, 2.729, -10.804], [-1.464, 1.814, -10.338], [-9.945, 3.485, -8.854], [-8.073, -0.067, -8.794], [-6.072, 3.46, -8.672], [-12.044, -0.025, -8.617], [-2.024, 3.582, -8.562], [-14.009, -3.463, -8.512], [-4.102, 0.03, -8.499], [-10.02, 1.188, -7.866], [-8.054, 4.63, -7.795], [-11.942, -2.346, -7.815], [-6.14, 1.155, -7.813], [-2.053, 1.166, -7.809], [-4.097, 4.633, -7.778], [-14.03, 1.156, -7.749], [-8.027, 4.634, -5.325], [-4.013, 4.634, -5.325], [-6.02, 1.158, -5.325], [0.0, 4.634, -5.325], [-2.007, 1.158, -5.325], [-10.033, 1.158, -5.325], [-12.04, -2.317, -5.325], [-6.02, -1.158, -4.506], [-2.007, 5.793, -4.506], [-4.013, 2.317, -4.506], [-12.04, 2.317, -4.506], [0.0, 2.317, -4.506], [-8.027, 2.317, -4.506], [-10.033, -1.158, -4.506], [-6.02, -1.158, -2.048], [-2.007, 5.793, -2.048], [-4.013, 2.317, -2.048], [-12.04, 2.317, -2.048], [0.0, 2.317, -2.048], [-8.027, 2.317, -2.048], [-10.033, -1.158, -2.048], [-4.013, 0.0, -1.229], [0.0, 6.951, -1.229], [-2.007, 3.476, -1.229], [-10.033, 3.476, -1.229], [-12.04, 0.0, -1.229], [-6.02, 3.476, -1.229], [-8.027, 0.0, -1.229], [-4.013, 0.0, 1.229], [0.0, 6.951, 1.229], [-2.007, 3.476, 1.229], [-10.033, 3.476, 1.229], [-12.04, 0.0, 1.229], [-6.02, 3.476, 1.229], [-8.027, 0.0, 1.229], [-2.007, 1.158, 2.048], [-12.04, -2.317, 2.048], [0.0, 4.634, 2.048], [-8.027, 4.634, 2.048], [-10.033, 1.158, 2.048], [-4.013, 4.634, 2.048], [-6.02, 1.158, 2.048], [-2.007, 1.158, 4.506], [-12.04, -2.317, 4.506], [0.0, 4.634, 4.506], [-8.027, 4.634, 4.506], [-10.033, 1.158, 4.506], [-4.013, 4.634, 4.506], [-6.02, 1.158, 4.506], [0.0, 2.317, 5.325], [-10.033, -1.158, 5.325], [-12.04, 2.317, 5.325], [-6.02, -1.158, 5.325], [-8.027, 2.317, 5.325], [-2.007, 5.793, 5.325], [-4.013, 2.317, 5.325], [-8.07, 2.218, 7.766], [-2.079, 5.695, 7.774], [-0.049, 2.36, 7.792], [-3.98, 2.289, 7.8], [-6.046, -1.15, 7.801], [-9.972, -1.229, 7.808], [-11.987, 2.204, 7.895], [-6.045, 3.441, 8.445], [-0.037, 6.944, 8.499], [-4.041, -0.008, 8.682], [-12.006, -0.176, 8.789], [-9.968, 3.432, 8.77], [-2.042, 3.439, 8.807], [-7.974, -0.021, 8.848], [-12.089, 3.658, 10.342], [-1.812, 6.005, 10.375], [-9.886, -0.935, 10.465], [-11.175, 1.314, 10.697], [-6.647, 3.035, 10.782], [-0.546, 1.083, 10.938], [-4.702, 0.435, 11.083], [-7.293, 0.682, 11.186], [-9.207, 3.105, 11.19], [-13.687, 1.615, 11.317], [-1.712, 3.371, 11.306], [-12.731, -0.717, 11.344], [-5.765, 5.206, 11.787], [-4.346, 2.753, 12.024], [-3.333, 5.17, 12.177], [-9.449, 0.857, 12.36], [-10.875, -2.326, 12.383], [-2.634, 0.944, 12.412], [-8.429, -1.538, 12.796], [-13.184, 3.439, 12.928], [-6.941, 3.007, 13.175], [-11.846, 0.953, 13.173], [-0.406, 2.522, 13.285], [-2.599, 3.479, 13.93], [-7.582, 0.715, 14.071], [-6.208, 5.332, 14.258], [-12.257, -1.386, 14.29], [-11.054, 2.893, 14.391], [-9.992, -0.211, 14.452], [-4.886, 2.378, 14.452], [-3.312, -0.531, 14.473], [-1.097, 0.609, 14.5], [-13.791, 1.649, 14.602], [-8.79, 3.825, 14.68], [-5.455, 0.281, 15.686], [-4.258, 4.456, 15.81], [-0.422, 2.943, 15.759], [-8.001, -1.045, 15.944], [-11.862, 0.765, 15.865], [-6.742, 3.136, 15.977], [-2.986, 1.652, 15.857], [-9.225, 1.796, 15.949], [-13.07, 3.558, 15.974], [-1.645, 5.572, 16.049], [-10.581, -2.174, 16.069], [-8.674, 3.89, 17.585], [-7.288, 1.038, 17.428], [-6.098, 5.239, 17.51], [-11.14, 2.662, 17.516], [-9.944, -0.132, 17.434], [-13.718, 1.41, 17.539], [-12.568, -1.265, 17.393], [-2.333, 3.57, 17.482], [-1.041, 0.88, 17.373], [-4.813, 2.339, 17.499], [-3.636, -0.431, 17.444], [-9.224, 1.791, 18.983], [-8.05, -0.92, 18.944], [-6.713, 3.102, 18.975], [-11.801, 0.597, 18.964], [-10.627, -2.128, 18.938], [-0.39, 2.86, 18.968], [-13.142, 3.57, 18.851], [-2.904, 1.544, 18.987], [-1.683, 5.736, 18.891], [-5.468, 0.33, 19.009], [-4.212, 4.442, 18.953], [-8.681, 3.948, 20.407], [-7.349, 1.058, 20.56], [-6.173, 5.213, 20.432], [-11.211, 2.745, 20.338], [-9.94, -0.222, 20.541], [-13.756, 1.507, 20.298], [-12.511, -1.457, 20.493], [-2.338, 3.638, 20.436], [-0.917, 0.809, 20.454], [-4.81, 2.374, 20.535], [-3.55, -0.459, 20.474]]}}], "notes_on_the_results": {"notes": ["at hole barriers under 0.02 eV the Fermi level is inside r²SCAN's own valence band, whose holes may hold the barrier up", "in all of its cells the two crystals have mixed, so the interface isn't abrupt: the barrier there is that of the mixed layer found, and not of the contact's own crystal and face, and the interface energy includes the heat of that reaction, as far as this thin cell and short search let it go", "the search could add or remove atoms at the chemical potentials given, as if from a reservoir, and the interface energy includes what that gained; had the two crystals been their only source, with pure elements left over, the same cells would give −0.24 J/m², or less if those elements reacted in turn"]}, "run_times": ["structure search with the learned potential PET-MAD, 7 runs (86 to 210 atoms): 326 to 1,121 s each on 16 vCPUs (AMD EPYC, Intel Xeon).", "r²SCAN relaxation in our DFT code, 3 runs (173 to 187 atoms): 290 to 732 s each on 16 vCPUs (AMD EPYC).", "r²SCAN single point in our DFT code (187 atoms): 812 s on 60 vCPUs (AMD EPYC).", "r²SCAN single point in our DFT code, 3 runs (173 to 203 atoms): 128 to 255 s each on 60 vCPUs (AMD EPYC).", "r²SCAN relaxation in our DFT code (203 atoms): 274 s on 60 vCPUs (AMD EPYC)."]}